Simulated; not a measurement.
{"formula": "Ca12Al14O33", "space_group": "I-4", "property": "an insulator's quasiparticle gap, with spin–orbit coupling", "method": {"name": "G₀W₀ with spin–orbit coupling, starting from the crystal as relaxed in r²SCAN", "program": "dft", "run_in": "G₀W₀ from r²SCAN", "as_run": ["G₀W₀ from r²SCAN, by the DFT code, on the structure that r²SCAN relaxed in the DFT code, with the screening's full dependence on frequency and without phonons."], "in_general": "One step of many-body perturbation theory corrects the band edges, usually r²SCAN's. With elements beyond Ni, each then moves as spin–orbit coupling moves it in r²SCAN. Excitons and phonons are left out. On 23 heavy-atom crystals it missed measured gaps by 0.2 eV on average and 0.9 at worst, mostly too wide. Beyond those, CsF's was 0.8 too narrow. Copper's filled d levels make gaps about 1 eV too narrow, probably partly because our basis is incomplete. The DFT code calculates the quasiparticle levels, and r²SCAN's with and without the coupling. Our own scripts extrapolate the first in plane waves and k-points, interpolate them onto the crystal's denser bands, and add the coupling's effect.", "caveats": ["No parameter was fitted to measurement, but r²SCAN is G₀W₀'s usual start here because it came nearest to measured gaps in tests, which may have included this crystal.", "The real crystal has an extra oxide ion in a sixth of its cages, at random. This is an ordered model of it."]}, "notes": ["G₀W₀ from r²SCAN, by the DFT code, on the structure that r²SCAN relaxed in the DFT code, with the screening's full dependence on frequency and without phonons."], "structure": {"cell": {"a": 12.002, "c": 11.903}, "sites": [["Ca", "4e", 0, 0, 0.3213], ["Ca", "4f", 0, 0.5, 0.5144], ["Ca", "8g", 0.1113, 0.2468, 0.1227], ["Ca", "8g", 0.1352, 0.7543, 0.6232], ["Al", "2a", 0, 0, 0], ["Al", "2c", 0, 0.5, 0.25], ["Al", "8g", 0.0165, 0.7692, 0.8567], ["Al", "8g", 0.0181, 0.7304, 0.3925], ["Al", "8g", 0.1259, 0.2504, 0.6256], ["O", "2b", 0, 0, 0.5], ["O", "8g", 0.0353, 0.192, 0.7232], ["O", "8g", 0.0373, 0.308, 0.5249], ["O", "8g", 0.058, 0.5972, 0.3411], ["O", "8g", 0.0594, 0.8932, 0.9207], ["O", "8g", 0.0675, 0.3181, 0.9364], ["O", "8g", 0.0691, 0.1938, 0.3068], ["O", "8g", 0.1473, 0.7114, 0.816], ["O", "8g", 0.1534, 0.7797, 0.4273]], "relaxed_in": "r²SCAN", "starting_structure": "a calculated one from the Alexandria database"}, "values": {"band_gap_by_G₀W₀_in_eV": 4.01, "least_direct_gap_by_G₀W₀_in_eV": 4.01, "excess_of_the_least_direct_gap_over_the_band_gap_by_G₀W₀_in_eV": 0}, "notes_on_the_results": {"notes": ["Band gap by G₀W₀: 4.01 eV, direct, at Γ. Other k-points, in another valley or along a flat band, lie so near an edge in energy that whether the gap is direct is too close to tell. Taken at face value, the valence band is about as high at the zone-boundary point k = (0.5, 0, 0.5) as at Γ. Here k is in the reciprocal axes of the conventional cell. No atom is heavy enough for spin–orbit coupling to matter, so it wasn't calculated.", "In r²SCAN, G₀W₀'s two edge states lie 2.26 eV apart. With bare exact exchange in place of r²SCAN's exchange and correlation they would lie 10.4 eV apart, so screening takes back 6.4 eV. The quasiparticles' weights Z are 0.75 at the top and 0.87 at the bottom.", "Convergence: 8 k-points, with the screening and the empty bands cut off at 100 eV, give an unconverged 3.56 eV. Extrapolating the mesh, from 4 and 8 points, changes that by −0.01 eV. Extrapolating the basis, by runs with harder PAW files and cutoffs of up to 260 eV on a coarser mesh, and by a remainder that is fitted to higher cutoffs in small cells, changes it by +0.46 eV. The numerical error is about ±0.08 eV, mostly from the basis."], "on_the_method": {"caveats": ["The numerical error is about ±0.08 eV, mostly from the basis."], "uncertainty_of_the_calculation": {"band gap": "0.08 eV"}}}, "run_times": {"this_calculation": ["G₀W₀@r²SCAN quasiparticle energies with their ground state, 2 runs (59 atoms): 39 s (1 k-point, 2,330 bands, 105 eV screening cutoff) and 76 s (4 k-points, 2,127 bands, 100 eV screening cutoff) on 16 vCPUs.", "G₀W₀@r²SCAN quasiparticle energies with their ground state, 3 runs (59 atoms): from 52 s (2×2×2 k-mesh, 2,127 bands, 100 eV screening cutoff) to 4.7 min (1 k-point, 8,397 bands, 260 eV screening cutoff) on 60 vCPUs (AMD EPYC), summing to 7.2 min.", "G₀W₀@r²SCAN quasiparticle energies with their ground state (59 atoms, 1 k-point, 2,127 bands, 100 eV screening cutoff): 72 s on 4 vCPUs (AMD EPYC).", "Together these used 7.8 vCPU-hours."]}}